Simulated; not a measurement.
{"formula": "Rh4AuZnGa2", "space_group": "P4/mmm", "property": "plasma frequency and Fermi velocity", "method": {"name": "r²SCAN", "program": "The DFT code and BoltzTraP2 26.3.1", "known_error": "In our tests on 28 metals, its plasma frequencies missed the measured ones by 13% in the median and were mostly too high, most of all in the magnets Fe and FeSn, at 1.7 and 2.6 times the measured."}, "notes": ["BoltzTraP2 interpolated the bands from 2816 irreducible k-points. The sums over the Fermi surface are at 300 K, without spin–orbit coupling. The plasma frequency is Drude's, unscreened. All electrons are taken to have one mean free path λ, which isn't calculated. Correlations that make electrons heavier are left out."], "structure": {"cell": {"a": 4.263, "c": 6.198}, "sites": [["Rh", "4i", 0, 0.5, 0.2633], ["Au", "1a", 0, 0, 0], ["Zn", "1d", 0.5, 0.5, 0.5], ["Ga", "1b", 0, 0, 0.5], ["Ga", "1c", 0.5, 0.5, 0]], "relaxed_in": "r²SCAN", "starting_structure": "a calculated one from the Open Quantum Materials Database"}, "values": {"plasma_frequency_eV": 4.74, "rms_fermi_velocity_1e5_m_per_s": 3.91, "resistivity_times_mean_free_path_1e-16_ohm_m2": 10.3, "lowest_plasma_frequency_eV": 4.63, "highest_plasma_frequency_eV": 4.8, "resistivity_times_mean_free_path_along_best_axis_1e-16_ohm_m2": 9.86, "resistivity_times_mean_free_path_along_worst_axis_1e-16_ohm_m2": 11.2}, "ground_state": {"method": "r²SCAN", "program": "dft", "energy_above_hull_meV_per_atom": 109, "magnetic_order": "none"}, "notes_on_the_results": {"notes": ["The plasma frequency is 4.80 eV in the ab plane and 4.63 along c, with a root mean square of 4.74. On their own k-mesh, these sums have 0.79 states per eV and atom at the Fermi level.", "The resistivity times λ is 9.86 × 10⁻¹⁶ Ω m² in the ab plane and 11.2 along c, with a harmonic mean of 10.3."]}, "run_times": {"this_property": ["r²SCAN single point with band energies, 2 runs (8 atoms, 392 k-points): 9 s (bands at 75 k-points) and 11 s (bands at 180 k-points) on 4 vCPUs (AMD EPYC).", "r²SCAN single point with band energies, 8 runs (8 atoms, 392 k-points): from 6 s to 33 s (both of those: bands at 320 k-points) on 16 vCPUs, summing to 2.1 min.", "BoltzTraP2, band interpolation and Boltzmann transport, 5 runs (8 atoms, 8 bands): from 9 s (432 irreducible k-points) to 65 s (2,816 irreducible k-points) on 4 vCPUs (AMD EPYC), summing to 1.9 min.", "Together these used 42 vCPU-minutes."]}}